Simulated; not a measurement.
{"material": "amorphous SiO₂/largely crystalline HfO₂ with an oxide layer of 50% Li and 50% Sn, at 3.6×10¹⁴ cations/cm²", "family": "thinner and thicker dipole layers between amorphous silica and largely crystalline hafnia", "design": {"dopant": "Sn", "codopant": "Li", "share": 50, "cations": 4}, "added_cations_1e14_per_cm2": {"Li": 1.81, "Sn": 1.81}, "method": "Learned potentials made this structure. NEP89 quenched the two films, and PET-MAD relaxed them, and then, with every mass set to 25 u, melted the middle of the stack at 5000 K, held it at 3200 K for 4.5 ps, cooled it to 1400 K in 9 ps and then to 100 K, and relaxed it. r²SCAN at 500 eV (PAW, Γ point, dipole correction) then relaxed it for up to 12 steps, towards 0.12 eV/Å. Atoms tagged 0 stayed where the potentials put them, and those tagged 2 moved as one body. The undoped stacks' and crystalline oxides' values were calculated beforehand in the DFT code, with the same PAW files. A threshold shift is the vacuum step of a blank, which is the same stack with a layer of HfO₂, less this stack's. The blank's layer has as many cations as this one. What HSE06 adds to the blank is taken from a blank with eight. No cell was tested for whether bonds still join the silica to the hafnia.", "check_against_measurements": "At this dose the method failed its check. With La, Al and Y, mean shifts from the blank were 0.165 V off, where predicting no shift gives 0.166, though the three came out in the measured order. From the stack with no layer, which wasn't the check's zero, they were 0.05 V off. The measured values were interpolated or scaled from other doses, and the other elements and quantities are unchecked at this one. No measured shift was compared for Li. No measured shift was compared for Sn.", "limits": "There is no silicon channel, gate metal or fixed charge, and the layer was put at the interface by hand. The potentials have no explicit long-range electrostatics. PET-MAD's energies favour large dipoles more than r²SCAN's do, so it probably exaggerates differences between layers. The slab's free faces can set its gap. The melt's height is fixed by an assumed volume for each oxide, which the added thickness mostly repeats.", "note": "This is one small glass. Its step scatters from glass to glass by 0.6 to 1.2 V, depending on the layer, so only the mean of many is a prediction. A state's shares are as the DFT code divides it among the atoms, and another division would give other shares.", "zero_of_the_shifts": "The blank only adds HfO₂ to HfO₂, which should shift nothing, yet its vacuum step lies 0.21 ± 0.05 V from that of the stack with no layer, for an unknown cause. So the zero of these shifts is unsure by about that much, and those from the blank were mostly more negative than the measured ones.", "threshold_shift_of_all_cells_V": {"mean": -0.306, "standard_error": 0.077, "cells": 124, "mean_from_the_stack_with_no_layer": -0.094}, "r2SCAN": {"vacuum_step_hafnia_less_silica_eV": -0.063, "slab_gap_eV": 3.053, "highest_filled_state_shares": {"Si": 0.0, "O": 0.96, "Hf": 0.04, "Li": 0.0, "Sn": 0.0}, "lowest_empty_state_shares": {"Si": 0.08, "O": 0.57, "Hf": 0.02, "Li": 0.01, "Sn": 0.33}, "threshold_shift_V": -1.339, "largest_force_left_eV_per_angstrom": 0.094, "dopants": {"Li": {"effective_coordination_number": 3.96, "oxygen_bond_angstrom": 2.035, "share_of_its_oxygens_on_Si": 0.78, "share_of_its_oxygens_on_Hf": 0.56}, "Sn": {"effective_coordination_number": 4.33, "oxygen_bond_angstrom": 1.995, "share_of_its_oxygens_on_Si": 0.56, "share_of_its_oxygens_on_Hf": 0.44}}, "Si_O_Si_bridges": 42, "oxygens_on_one_Si": 12, "O_O_bonds": 0}, "structure_from_the_learned_potentials": {"cell_angstrom": [10.5, 10.5, 27.0], "elements": "Si O O Si Si Si Si O O Si Si O Si O O O O O O Si O O Si O O O O Si O Si O Si O O O O O O Si O O O Si O Si O Si Si O Si O Si Si O O Si O O O O O O O Si O Si O O O O O O O O O Hf Hf Hf O O O Hf O Hf O Hf O Hf Hf Hf O O O Hf O O Hf Hf O O Hf Hf O O O Hf O O Hf O O Hf O O O O O Hf Hf O O Hf O O Hf O O Hf Hf O O O O O O O O O O O Hf O O O O O Li Li O O O Sn Sn", "tags": "000110000011010101110110011001011111011101001111100011011110010010101010121212222212222122112112112121211122111211212122112212222111211211211122111111111", "positions_angstrom": [[0.76, 0.581, 5.716], [4.452, 4.374, 7.881], [8.65, 3.185, 6.604], [0.923, 5.575, 12.671], [8.214, 7.496, 10.335], [4.683, 7.5, 6.415], [5.706, 1.906, 5.808], [0.191, 9.733, 6.422], [2.17, 0.05, 5.063], [8.631, 1.666, 6.015], [4.371, 8.73, 11.745], [4.137, 7.811, 10.402], [9.533, 9.768, 7.565], [10.25, 2.475, 10.62], [4.379, 6.017, 5.802], [0.474, 5.005, 11.163], [1.183, 1.844, 6.641], [2.641, 1.804, 11.607], [7.782, 6.764, 11.702], [5.37, 3.518, 12.837], [5.341, 3.475, 5.543], [5.802, 10.223, 9.109], [7.618, 5.254, 12.219], [3.704, 10.429, 7.318], [3.813, 7.754, 7.771], [5.629, 9.737, 11.625], [9.83, 7.539, 10.136], [9.352, 4.511, 7.208], [2.787, 3.875, 5.905], [9.866, 4.035, 10.411], [4.206, 8.718, 5.424], [9.039, 6.577, 14.383], [10.234, 9.943, 8.984], [10.203, 6.521, 13.261], [9.187, 3.08, 15.825], [7.591, 0.968, 10.83], [7.197, 1.58, 5.265], [7.79, 9.027, 10.386], [3.181, 4.449, 8.919], [4.669, 7.701, 12.952], [8.646, 0.603, 7.258], [2.282, 6.476, 12.702], [1.56, 3.396, 6.852], [2.054, 3.38, 8.397], [3.072, 7.524, 9.199], [1.153, 4.284, 13.63], [0.28, 8.878, 10.082], [3.86, 2.4, 10.772], [1.749, 8.396, 9.565], [7.62, 7.162, 7.564], [9.89, 1.242, 5.022], [4.726, 0.668, 8.348], [6.681, 10.183, 10.485], [5.2, 2.396, 11.669], [8.622, 8.436, 7.56], [2.741, 0.602, 12.686], [7.37, 6.799, 9.128], [3.947, 1.521, 9.445], [6.062, 4.84, 12.156], [9.582, 4.357, 8.804], [0.354, 4.46, 6.573], [0.083, 9.78, 11.422], [4.675, 0.869, 5.088], [4.265, 4.461, 6.257], [9.216, 1.491, 13.389], [3.661, 10.243, 5.693], [2.649, 5.952, 9.16], [8.454, 5.859, 6.979], [9.562, 6.19, 15.849], [5.608, 1.663, 7.425], [8.49, 4.276, 11.295], [6.298, 7.531, 6.676], [1.775, 9.972, 17.408], [6.475, 1.343, 21.976], [4.71, 8.303, 18.311], [5.037, 1.342, 20.45], [5.254, 1.287, 15.316], [10.292, 4.837, 20.446], [6.149, 10.091, 20.163], [8.92, 4.836, 21.914], [3.623, 6.597, 19.97], [10.287, 1.341, 20.447], [6.971, 2.045, 16.267], [5.035, 8.343, 20.455], [3.621, 10.095, 19.967], [7.622, 10.09, 21.548], [8.882, 3.082, 19.962], [5.547, 6.624, 17.532], [7.625, 6.589, 21.548], [7.626, 3.086, 21.546], [3.626, 3.973, 10.403], [10.072, 8.133, 18.232], [3.664, 8.347, 21.928], [2.702, 3.976, 15.004], [7.216, 5.209, 17.058], [8.875, 6.592, 19.963], [3.799, 10.102, 17.839], [10.178, 10.043, 17.646], [1.223, 8.342, 21.975], [2.804, 5.844, 15.541], [2.372, 6.592, 21.552], [0.264, 3.168, 17.228], [6.158, 3.09, 20.154], [10.091, 4.818, 18.206], [10.369, 1.488, 18.239], [3.966, 3.11, 17.83], [0.909, 3.089, 20.155], [6.481, 4.838, 21.975], [1.896, 0.334, 15.383], [1.334, 0.654, 13.436], [8.304, 10.012, 16.688], [2.374, 3.089, 21.549], [7.282, 7.682, 17.432], [5.241, 10.002, 16.33], [0.902, 6.591, 20.162], [4.865, 4.848, 18.292], [0.9, 10.092, 20.161], [8.961, 6.473, 17.754], [2.37, 10.093, 21.552], [8.916, 8.341, 21.918], [8.022, 5.253, 13.864], [6.868, 8.869, 15.735], [3.665, 1.342, 21.924], [3.63, 3.088, 19.966], [7.371, 3.888, 15.625], [6.15, 6.592, 20.164], [1.229, 4.839, 21.975], [10.286, 8.342, 20.448], [5.041, 4.839, 20.451], [4.797, 1.321, 18.406], [6.335, 2.942, 13.989], [10.398, 0.202, 15.731], [8.872, 10.092, 19.961], [3.416, 1.2, 16.452], [4.61, 3.346, 15.896], [6.476, 8.341, 21.978], [2.628, 9.02, 14.974], [5.23, 7.292, 15.685], [1.223, 1.345, 21.976], [6.894, 0.085, 14.518], [8.544, 1.017, 15.229], [3.828, 0.965, 13.868], [3.669, 4.84, 21.92], [8.915, 1.336, 21.92], [3.084, 9.686, 11.975], [1.289, 2.489, 15.484], [3.833, 5.636, 11.898], [0.394, 2.49, 13.757], [8.104, 7.871, 14.471], [2.197, 3.791, 17.335], [3.945, 4.063, 13.348], [9.452, 0.921, 11.529], [3.408, 7.336, 14.438]]}, "structure_after_r2SCAN": {"cell_angstrom": [10.5, 10.5, 27.0], "elements": "Si O O Si Si Si Si O O Si Si O Si O O O O O O Si O O Si O O O O Si O Si O Si O O O O O O Si O O O Si O Si O Si Si O Si O Si Si O O Si O O O O O O O Si O Si O O O O O O O O O Hf Hf Hf O O O Hf O Hf O Hf O Hf Hf Hf O O O Hf O O Hf Hf O O Hf Hf O O O Hf O O Hf O O Hf O O O O O Hf Hf O O Hf O O Hf O O Hf Hf O O O O O O O O O O O Hf O O O O O Li Li O O O Sn Sn", "tags": "000110000011010101110110011001011111011101001111100011011110010010101010121212222212222122112112112121211122111211212122112212222111211211211122111111111", "positions_angstrom": [[0.76, 0.581, 5.716], [4.452, 4.374, 7.881], [8.65, 3.185, 6.604], [0.835, 5.28, 12.715], [8.163, 7.398, 10.346], [4.683, 7.5, 6.415], [5.706, 1.906, 5.808], [0.191, 9.733, 6.422], [2.17, 0.05, 5.063], [8.631, 1.666, 6.015], [4.289, 8.585, 11.756], [4.106, 7.702, 10.383], [9.533, 9.768, 7.565], [10.129, 2.319, 10.546], [4.379, 6.017, 5.802], [0.355, 4.818, 11.195], [1.183, 1.844, 6.641], [2.554, 1.663, 11.569], [7.73, 6.584, 11.666], [5.266, 3.353, 12.861], [5.341, 3.475, 5.543], [5.754, 10.19, 9.127], [7.487, 5.062, 12.13], [3.704, 10.429, 7.318], [3.813, 7.754, 7.771], [5.545, 9.6, 11.642], [9.774, 7.458, 10.108], [9.352, 4.511, 7.208], [2.787, 3.875, 5.905], [9.767, 3.892, 10.383], [4.206, 8.718, 5.424], [8.922, 6.203, 14.38], [10.217, 9.897, 8.992], [10.17, 6.254, 13.358], [9.114, 2.592, 15.801], [7.516, 0.861, 10.85], [7.197, 1.58, 5.265], [7.718, 8.922, 10.438], [3.187, 4.416, 8.929], [4.533, 7.526, 12.943], [8.646, 0.603, 7.258], [2.212, 6.153, 12.727], [1.56, 3.396, 6.852], [2.054, 3.38, 8.397], [3.048, 7.471, 9.178], [1.013, 3.95, 13.629], [0.239, 8.787, 10.065], [3.775, 2.315, 10.775], [1.703, 8.316, 9.523], [7.62, 7.162, 7.564], [9.89, 1.242, 5.022], [4.726, 0.668, 8.348], [6.601, 10.079, 10.523], [5.111, 2.255, 11.666], [8.622, 8.436, 7.56], [2.661, 0.436, 12.631], [7.325, 6.764, 9.102], [3.896, 1.513, 9.404], [5.916, 4.691, 12.128], [9.582, 4.357, 8.804], [0.354, 4.46, 6.573], [0.02, 9.653, 11.416], [4.675, 0.869, 5.088], [4.265, 4.461, 6.257], [9.063, 1.183, 13.398], [3.661, 10.243, 5.693], [2.624, 5.906, 9.121], [8.454, 5.859, 6.979], [9.269, 5.591, 15.83], [5.608, 1.663, 7.425], [8.334, 4.094, 11.174], [6.298, 7.531, 6.676], [1.534, 9.457, 17.349], [6.143, 0.785, 21.921], [4.414, 7.748, 18.231], [4.705, 0.784, 20.395], [5.074, 0.841, 15.327], [9.96, 4.28, 20.391], [5.817, 9.533, 20.108], [8.588, 4.278, 21.859], [3.291, 6.04, 19.916], [9.955, 0.784, 20.392], [6.813, 1.696, 16.153], [4.702, 7.786, 20.401], [3.289, 9.537, 19.913], [7.29, 9.533, 21.493], [8.549, 2.524, 19.908], [5.278, 6.098, 17.456], [7.293, 6.032, 21.493], [7.294, 2.529, 21.491], [3.574, 3.906, 10.419], [9.79, 7.606, 18.173], [3.332, 7.789, 21.873], [2.547, 3.605, 15.016], [6.954, 4.729, 17.029], [8.543, 6.034, 19.908], [3.546, 9.562, 17.771], [9.981, 9.517, 17.59], [0.891, 7.784, 21.92], [2.688, 5.475, 15.562], [2.04, 6.034, 21.498], [0.091, 2.672, 17.278], [5.826, 2.532, 20.1], [9.795, 4.292, 18.18], [10.126, 0.949, 18.191], [3.727, 2.595, 17.809], [0.577, 2.532, 20.1], [6.149, 4.28, 21.921], [1.652, -0.086, 15.318], [1.256, 0.446, 13.387], [8.087, 9.575, 16.676], [2.042, 2.532, 21.494], [7.013, 7.189, 17.409], [5.062, 9.539, 16.314], [0.569, 6.034, 20.107], [4.62, 4.318, 18.242], [0.567, 9.535, 20.107], [8.675, 5.965, 17.756], [2.038, 9.535, 21.497], [8.584, 7.784, 21.863], [7.942, 4.952, 13.74], [6.676, 8.423, 15.745], [3.333, 0.784, 21.869], [3.298, 2.53, 19.912], [7.39, 3.537, 15.55], [5.818, 6.035, 20.11], [0.896, 4.281, 21.92], [9.954, 7.785, 20.393], [4.709, 4.281, 20.396], [4.533, 0.783, 18.352], [6.258, 2.796, 13.979], [10.182, -0.326, 15.652], [8.54, 9.535, 19.906], [3.195, 0.655, 16.397], [4.304, 2.819, 15.856], [6.144, 7.783, 21.923], [2.482, 8.65, 14.902], [5.083, 6.831, 15.592], [0.891, 0.787, 21.922], [6.703, -0.334, 14.501], [8.348, 0.572, 15.209], [3.797, 0.721, 13.767], [3.337, 4.283, 21.865], [8.583, 0.779, 21.866], [2.981, 9.53, 11.89], [1.144, 2.064, 15.507], [3.798, 5.433, 11.892], [0.161, 2.223, 13.905], [8.029, 7.518, 14.51], [1.986, 3.368, 17.361], [3.832, 3.86, 13.375], [9.378, 0.777, 11.518], [3.295, 6.962, 14.412]]}, "run_times": ["melt and quench of 2 cells with the learned potential PET-MAD, 64 runs (153 atoms): 2,410 to 6,810 s each on 4 vCPUs (AMD EPYC, Intel Xeon).", "r²SCAN relaxation, 128 runs (153 atoms): 100 to 807 s each on 16 vCPUs (AMD EPYC, Intel Xeon).", "HSE06 single point, 4 runs (153 atoms): 536 to 932 s each on 16 vCPUs (AMD EPYC, Intel Xeon)."]}